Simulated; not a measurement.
{"formula": "Ba2AuSn2", "space_group": "C2/m", "property": "relaxed structure and formation energy", "method": {"name": "r²SCAN", "program": "dft", "known_error": "On alloys and other crystals with few anions or none in our tests, it missed measured formation enthalpies by 0.05 eV per atom and volumes by 1.5% on average. Its competing phases and elements may have used any of our builds. Put on one zero, their energies agreed within 0.13 meV per atom in nine of ten, but about one magnetic run in fifty ended in another state."}, "notes": ["The values with spin–orbit coupling rest on a further run, with no atom moved. All the others leave it out.", "The hull is built from a list of measured and predicted phases of these elements, in the same method. Most of those were relaxed by a learned potential and then loosely by DFT, which in a few left the potential's cell as it was.", "In our tests the cohesive energies of 22 transition metals missed by 0.4 eV per atom on average, and a compound carries its elements' errors in proportion.", "The states at the Fermi level are averaged over about 0.1 eV.", "A label such as Ba1 counts that element's sites, in the structure's order.", "The formation energy is relative to bcc Ba, fcc Au and grey Sn.", "Our list of phases has no other structure of this formula, so none was compared.", "r²SCAN puts grey tin, the reference for Sn, about 0.1 eV per atom too far below white tin, the metal (against the real difference in Mehl et al., arXiv:2010.07168). So a metal's formation energy can be about 0.1 eV too high for each Sn atom, as our fit to measured intermetallics also finds, with a wide scatter. That changes its energy above the hull only where elemental Sn is a competing phase."], "caution": "Some of these results are doubtful; see the notes after them.", "structure": {"cell": {"a": 12.777, "b": 4.859, "c": 13.28, "beta": 122.31}, "sites": [["Ba", "4i", 0.0613, 0, 0.3511], ["Ba", "4i", 0.2035, 0, 0.105], ["Au", "4i", 0.25, 0, 0.6898], ["Sn", "4i", 0.3705, 0, 0.4163], ["Sn", "4i", 0.5003, 0, 0.1123]], "relaxed_in": "r²SCAN", "before_relaxation": {"source": "a guess, made by putting other elements into a known structure and scaling its cell", "space_group": "C2/m", "cell": {"a": 12.271, "b": 5.039, "c": 12.427, "beta": 116.83}, "sites": [["Ba", "4i", 0.0117, 0, 0.331], ["Ba", "4i", 0.1853, 0, 0.1155], ["Au", "4i", 0.2783, 0, 0.6721], ["Sn", "4i", 0.3498, 0, 0.4479], ["Sn", "4i", 0.4723, 0, 0.1138]]}}, "values": {"formation_energy_eV_per_atom": -0.787, "energy_above_hull_meV_per_atom": 36, "cohesive_energy_eV_per_atom": 3.59, "band_gap_eV": 0.0, "states_at_fermi_level_per_eV_per_atom": 0.65, "unenhanced_sommerfeld_coefficient_mJ_per_K2_per_mol_of_atoms": 1.54, "density_g_per_cm3": 6.76, "volume_Å3_per_atom": 34.84, "magnetic_order": "none", "formation_energy_with_spin_orbit_eV_per_atom": -0.792, "band_gap_with_spin_orbit_eV": 0.0, "states_at_fermi_level_with_spin_orbit_per_eV_per_atom": 0.62, "dimensions_of_bonding": 3, "is_polar": false, "nearest_neighbours_Å": {"Au–Sn": 2.82, "Ba–Au": 3.46, "Ba–Sn": 3.49}, "neighbours": {"Ba1": "7 Sn at 3.56 to 3.85 Å and 4 Au (2 at 3.66, 1 at 3.72 and 1 at 3.80 Å)", "Ba2": "2 Au at 3.46 Å, 6 Sn at 3.49 to 3.74 Å and 4 Ba (2 at 4.32, 1 at 4.39 and 1 at 4.51 Å)", "Au": "3 Sn (2 at 2.82 and 1 at 2.85 Å) and 6 Ba at 3.46 to 3.80 Å", "Sn1": "2 Au at 2.82 Å, 1 Sn at 2.83 Å and 6 Ba at 3.49 to 3.85 Å", "Sn2": "1 Au at 2.85 Å, 1 Sn at 2.98 Å (Au–Sn–Sn 109°) and 7 Ba at 3.59 to 3.74 Å"}, "lowest_mixture_of_other_formulas": [{"formula": "BaAuSn", "space_group": "Imm2", "share_of_atoms": 0.6, "formation_energy_eV_per_atom": -0.807, "structure_is_from": "OQMD"}, {"formula": "BaSn", "space_group": "Cmcm", "share_of_atoms": 0.4, "formation_energy_eV_per_atom": -0.846, "structure_is_from": "the Materials Project"}], "energy_above_that_mixture_meV_per_atom": 36}, "notes_on_the_results": {"notes": ["DFT reaches this structure both by itself and after a learned potential has taken the relaxation's first steps. No distortion of lower symmetry was looked for, except any that an order of spins or orbitals brings, so the crystal may be unstable against one.", "The crystal's relaxation moved far from the starting structure.", "The relaxed crystal is itself among the listed phases, one from Alexandria.", "No moments survive from a start with parallel spins."]}, "run_times": {"relaxation_and_ground_state": ["The learned potential PET-MAD, first guess at the structure, which DFT may not use (10 atoms): 22 s on 4 vCPUs (Intel Xeon).", "r²SCAN single point, 3 runs (10 atoms): from 23 s to 31 s (both of those: 30 k-points, spin-polarised) on 4 vCPUs (Intel Xeon), summing to 81 s.", "r²SCAN single point, 2 runs (10 atoms): 11 s (120 k-points, spin-polarised, light settings) and 18 s (288 k-points) on 16 vCPUs (Intel Xeon).", "r²SCAN relaxation, 3 runs (10 atoms): from 6 s (64 k-points, 7 steps) to 17 s (48 k-points, 5 steps) on 16 vCPUs, summing to 32 s.", "r²SCAN single point with band energies (10 atoms, 128 k-points, bands at 182 k-points): 31 s on 16 vCPUs (Intel Xeon).", "r²SCAN single point with density of states (10 atoms, 64 k-points, 512-point k-mesh for the density of states): 26 s on 16 vCPUs (Intel Xeon).", "r²SCAN+SOC single point with density of states (10 atoms, 64 k-points, 512-point k-mesh for the density of states): 25 s on 16 vCPUs (AMD EPYC).", "Together these used 45 vCPU-minutes."]}}